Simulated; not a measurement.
{"formula": "Sc2HfZn3", "space_group": "P-3m1", "property": "electric field gradients and quadrupole couplings", "method": {"name": "r²SCAN", "program": "dft", "known_error": "In our tests on 74 crystals, none a known magnet or with a U, 83 quadrupole couplings lay typically 10% from the measured ones, but small ones can be far off, and in four salts with nearly degenerate d orbitals Fe's Mössbauer splittings were mostly 1.6 to 3 times too large."}, "notes": ["The gradients are for atoms at rest. Vzz is the tensor's principal value of largest size. A coupling is the size of eQVzz/h, for the isotope's tabulated quadrupole moment Q (Stone, IAEA, INDC(NDS)-0833, 2021). A site's number counts its element's sites in the structure's order.", "Spin–orbit coupling is left out, which can move the gradients at and beside Hf. In our tests it moved some heavy elements' by next to nothing, and Bi's in Bi₂Se₃ by over half.", "The gradients are those of the magnetic state, whose order, uneven filling of the orbitals or slight distortion can give a site a gradient or an asymmetry that the structure's symmetry forbids. Where it makes a site's atoms differ, the largest is given. An NQR line leaves out the hyperfine field of that order, which would split it."], "caution": "Some of these results are doubtful; see the notes after them.", "structure": {"cell": {"a": 4.68, "c": 5.741}, "sites": [["Sc", "2d", "1/3", "2/3", 0.3311], ["Hf", "1a", 0, 0, 0], ["Zn", "1b", 0, 0, 0.5], ["Zn", "2d", "1/3", "2/3", 0.833]], "relaxed_in": "r²SCAN", "starting_structure": "a calculated one from the Alexandria database"}, "values": {"sites": {"Sc": {"Vzz_1e21_V_per_m2": 0.46, "asymmetry": 0.18, "Vzz_axis": "towards a neighbouring Zn", "isotope": "45Sc", "quadrupole_coupling_size_MHz": 2.45, "highest_NQR_line_MHz": 0.524}, "Hf": {"Vzz_1e21_V_per_m2": -5.93, "asymmetry": 0.16, "isotope": "177Hf", "quadrupole_coupling_size_MHz": 483, "highest_NQR_line_MHz": 103}, "Zn1": {"Vzz_1e21_V_per_m2": -2.12, "asymmetry": 0.04, "isotope": "67Zn", "quadrupole_coupling_size_MHz": 6.26, "highest_NQR_line_MHz": 1.88}, "Zn2": {"Vzz_1e21_V_per_m2": 0.93, "asymmetry": 0.02, "isotope": "67Zn", "quadrupole_coupling_size_MHz": 2.75, "highest_NQR_line_MHz": 0.825}}}, "ground_state": {"method": "r²SCAN", "program": "dft", "energy_above_hull_meV_per_atom": 27, "magnetic_order": "antiferromagnetic", "kind_of_order_is_decided_in_this_method": false}, "notes_on_the_results": {"notes": ["At Hf, Zn1 and Zn2, a coarser mesh of k-points may change the gradient by up to a quarter, or by 0.04 × 10²¹ V/m² where it is small.", "The remaining notes are on the crystal's structure and ground state.", "The magnetic order is undecided, since the lowest states are too close to rank with confidence. Only some starts reach its moments, and DFT often gives such a metal moments that the real one lacks, so this one's may not be real.", "In its magnetic order, a distortion strains the crystal by up to 0.5%, which is averaged out in the structure that is given."]}, "run_times": {"this_property": ["r²SCAN single point with electric field gradients, 2 runs (12 atoms, spin-polarised): 54 s (432 k-points) and 95 s (864 k-points) on 16 vCPUs (AMD EPYC)."]}}